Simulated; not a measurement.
{"material": "amorphous SiO₂/largely crystalline HfO₂ with an oxide layer of 75% Dy and 25% Zr", "family": "dipole layers between amorphous silica and largely crystalline hafnia", "design": {"dopant": "Dy", "codopant": "Zr", "share": 25}, "added_cations_1e14_per_cm2": {"Dy": 5.44, "Zr": 1.81}, "method": "Learned potentials made this structure. NEP89 quenched the two films, and PET-MAD relaxed them, and then, with every mass set to 25 u, melted the middle of the stack at 5000 K, held it at 3200 K for 4.5 ps, cooled it to 1400 K in 9 ps and then to 100 K, and relaxed it. r²SCAN in our DFT code at 500 eV (PAW, Γ point, dipole correction) then relaxed it for up to 12 steps, towards 0.12 eV/Å. Atoms tagged 0 stayed where the potentials put them, and those tagged 2 moved as one body. The undoped stacks' and crystalline oxides' values were calculated beforehand in our DFT code, with the same PAW files. A threshold shift is the vacuum step of a blank, which is the same stack with a layer of HfO₂, less this stack's. The learned potential is poor for open 4f shells, so it melted Y in place of Dy, and only the DFT relaxation tells the two apart. There Dy is trivalent, with its 4f electrons held in the core, so their levels are left out of the gap.", "check_against_measurements": "This method missed its check: for six elements, differences between mean shifts were 0.32 V off, where 0.25 was allowed and predicting no change gives 0.44. That supports a large change's direction, and not its size. The other quantities are unchecked. Measured with Dy alone, in other stacks: about −0.25 V from a 1 nm cap, of which an unknown share reached the interface (Van Elshocht et al., Journal of Vacuum Science and Technology B 27, 209, 2009). No measured shift was compared for Zr.", "limits": "There is no silicon channel, gate metal or fixed charge, and the layer was put at the interface by hand. The potentials have no explicit long-range electrostatics. PET-MAD's energies favour large dipoles more than r²SCAN's do, so it probably exaggerates differences between layers. The slab's free faces can set its gap. The melt's height is fixed by an assumed volume for each oxide, which the added thickness mostly repeats.", "note": "This is one small glass. Its step scatters from glass to glass by 0.6 to 1.2 V, depending on the layer, so only the mean of many is a prediction. A state's shares are as our DFT code divides it among the atoms, and another division would give other shares.", "caution": "Some of these results are doubtful; see the notes after them.", "zero_of_the_shifts": "The blank only adds HfO₂ to HfO₂, which should shift nothing, yet its vacuum step lies 0.26 ± 0.05 V from that of the stack with no layer, for an unknown cause. So the zero of these shifts is unsure by about that much, and those from the blank were mostly more negative than the measured ones.", "threshold_shift_of_all_cells_V": {"mean": -0.361, "standard_error": 0.074, "cells": 127, "mean_from_the_stack_with_no_layer": -0.1}, "r2SCAN": {"vacuum_step_hafnia_less_silica_eV": -0.918, "slab_gap_eV": 3.247, "highest_filled_state_shares": {"Si": 0.0, "O": 0.94, "Hf": 0.05, "Dy": 0.01, "Zr": 0.0}, "lowest_empty_state_shares": {"Si": 0.0, "O": 0.4, "Hf": 0.57, "Dy": 0.01, "Zr": 0.02}, "threshold_shift_V": -1.164, "largest_force_left_eV_per_angstrom": 0.051, "dopants": {"Dy": {"effective_coordination_number": 5.55, "oxygen_bond_angstrom": 2.273, "share_of_its_oxygens_on_Si": 0.35, "share_of_its_oxygens_on_Hf": 0.68}, "Zr": {"effective_coordination_number": 4.97, "oxygen_bond_angstrom": 2.092, "share_of_its_oxygens_on_Si": 0.36, "share_of_its_oxygens_on_Hf": 0.73}}, "Si_O_Si_bridges": 42, "oxygens_on_one_Si": 12, "O_O_bonds": 0}, "structure_from_the_learned_potentials": {"cell_angstrom": [10.5, 10.5, 29.0], "elements": "Si Si Si O O Si O Si O O O O O Si O Si O Si O O O Si O O Si O O O O O Si Si Si O Si Si O Si O O O O Si O Si O O O O O Si Si O O O Si Si O O O Si O O Si O O O O O O O O Hf O O O Hf O O O O O O O O O O O Hf Hf O O O O Hf O Hf Hf Hf Hf Hf O O O O Hf O Hf O Hf Hf O O O O Hf O O Hf O Hf Hf Hf O O Hf Hf O Hf Hf O O O O Hf O O O O O O O O O O O O O Dy Zr O O Dy O O O O Dy O O Dy Dy Zr Dy O", "tags": "100000100111101010100010000011111100110000011010001111111110111101101000122212212212222111111221112121211212122211211122211221112212212111221221111111111111111111111", "positions_angstrom": [[4.503, 6.494, 11.689], [4.351, 6.326, 8.702], [2.448, 8.462, 7.854], [2.838, 4.144, 6.014], [7.627, 9.33, 5.156], [5.653, 1.527, 7.603], [5.163, 0.758, 8.973], [7.677, 0.293, 5.85], [6.146, 0.677, 6.284], [0.022, 4.231, 13.039], [8.697, 7.498, 12.125], [3.872, 6.399, 10.212], [3.63, 7.611, 12.461], [7.079, 5.138, 5.956], [7.684, 9.779, 11.266], [1.261, 4.443, 6.263], [2.111, 3.867, 10.107], [0.442, 7.311, 6.204], [3.959, 9.641, 10.753], [1.574, 8.473, 6.47], [0.241, 3.421, 5.462], [9.214, 2.897, 5.778], [7.874, 5.191, 12.601], [8.537, 1.519, 5.119], [8.112, 7.9, 5.786], [5.745, 7.101, 8.544], [7.882, 7.853, 7.407], [10.353, 6.924, 7.655], [10.017, 3.886, 10.3], [10.254, 9.683, 12.016], [0.171, 7.466, 9.168], [9.018, 8.938, 11.292], [7.58, 6.385, 11.548], [0.636, 6.122, 9.949], [7.291, 6.694, 8.396], [4.309, 4.074, 6.692], [4.974, 9.784, 13.055], [5.394, 9.658, 14.619], [3.362, 9.729, 8.202], [4.557, 2.524, 7.004], [8.149, 4.062, 5.394], [8.451, 0.153, 7.268], [8.473, 1.536, 8.136], [9.525, 8.354, 9.853], [3.758, 0.101, 9.49], [7.405, 5.312, 7.548], [1.442, 8.454, 9.113], [3.285, 7.091, 7.768], [7.002, 2.208, 8.206], [9.685, 7.836, 5.352], [3.66, 9.228, 12.3], [10.026, 3.261, 11.817], [7.836, 6.31, 9.906], [4.35, 5.027, 12.297], [8.639, 2.548, 12.314], [0.699, 9.798, 13.335], [2.278, 2.476, 10.895], [8.935, 1.294, 9.625], [0.346, 8.519, 14.258], [4.376, 4.826, 8.126], [4.816, 3.481, 12.3], [6.059, 6.928, 11.688], [0.873, 2.209, 11.713], [0.769, 4.572, 9.486], [0.984, 4.418, 7.883], [2.732, 1.289, 9.914], [2.26, 9.852, 12.806], [9.368, 2.627, 7.376], [6.527, 8.556, 14.98], [7.318, 6.586, 5.221], [1.026, 5.926, 5.626], [5.529, 4.662, 5.766], [9.003, 0.049, 18.864], [3.841, 6.349, 22.058], [6.328, 1.103, 23.817], [3.841, 9.849, 22.06], [3.533, 3.128, 19.009], [6.37, 6.35, 21.86], [1.123, 6.345, 21.881], [1.94, 4.31, 19.306], [6.327, 4.601, 23.815], [3.528, 1.096, 23.878], [6.824, 6.722, 17.596], [8.768, 8.097, 23.881], [1.082, 4.596, 23.838], [6.328, 8.106, 23.81], [9.097, 2.842, 22.066], [9.81, 1.818, 17.945], [5.497, 9.957, 19.348], [6.924, 1.312, 16.596], [5.259, 8.163, 20.197], [9.158, 6.596, 18.871], [6.513, 3.269, 16.054], [6.37, 9.856, 21.856], [2.38, 6.347, 23.461], [7.555, 9.065, 19.053], [0.517, 6.22, 19.572], [8.516, 5.393, 17.366], [10.215, 1.094, 22.361], [6.59, 2.92, 19.826], [7.621, 9.848, 23.445], [1.531, 6.65, 17.868], [1.124, 9.848, 21.88], [7.551, 4.337, 18.857], [9.022, 7.398, 16.199], [2.379, 2.845, 23.46], [2.879, 4.314, 14.925], [10.212, 4.594, 22.363], [0.339, 8.062, 20.331], [7.62, 6.347, 23.448], [2.379, 9.847, 23.461], [9.097, 9.845, 22.064], [5.062, 1.322, 20.188], [10.1, 4.507, 20.344], [6.372, 2.846, 21.858], [10.325, 1.2, 16.08], [2.079, 1.72, 19.115], [5.963, 0.642, 15.006], [7.62, 2.844, 23.447], [3.528, 8.097, 23.877], [4.959, 4.599, 22.342], [4.421, 3.261, 15.721], [1.602, 4.839, 16.643], [1.125, 2.841, 21.879], [3.843, 2.848, 22.062], [7.384, 8.464, 16.764], [0.375, 2.917, 19.355], [3.336, 1.697, 15.204], [4.958, 8.1, 22.339], [4.96, 1.099, 22.341], [1.505, 10.43, 16.503], [1.084, 8.098, 23.838], [8.766, 4.594, 23.879], [0.829, 6.107, 15.384], [10.213, 8.097, 22.363], [3.536, 4.231, 17.318], [4.681, 1.962, 17.472], [10.209, 1.02, 20.249], [1.084, 1.098, 23.838], [8.77, 1.093, 23.88], [5.001, 4.132, 20.024], [9.098, 6.346, 22.069], [3.527, 4.598, 23.876], [7.258, 1.338, 18.75], [5.521, 3.34, 13.78], [10.341, 4.491, 17.756], [0.456, 0.721, 14.12], [8.526, 1.967, 15.25], [1.577, 9.948, 19.707], [3.491, 0.224, 16.709], [5.862, 9.996, 17.337], [0.812, 2.901, 15.93], [1.729, 2.734, 13.947], [8.499, 10.354, 16.746], [4.01, 9.326, 15.419], [3.326, 2.672, 12.169], [8.496, 4.935, 15.29], [7.111, 6.939, 19.772], [3.552, 9.875, 18.656], [10.491, 9.475, 18.25], [0.629, 8.162, 16.472], [7.288, 1.34, 10.914], [7.667, 3.506, 14.207], [9.716, 6.303, 13.985], [5.75, 2.87, 11.195]]}, "structure_after_r2SCAN": {"cell_angstrom": [10.5, 10.5, 29.0], "elements": "Si Si Si O O Si O Si O O O O O Si O Si O Si O O O Si O O Si O O O O O Si Si Si O Si Si O Si O O O O Si O Si O O O O O Si Si O O O Si Si O O O Si O O Si O O O O O O O O Hf O O O Hf O O O O O O O O O O O Hf Hf O O O O Hf O Hf Hf Hf Hf Hf O O O O Hf O Hf O Hf Hf O O O O Hf O O Hf O Hf Hf Hf O O Hf Hf O Hf Hf O O O O Hf O O O O O O O O O O O O O Dy Zr O O Dy O O O O Dy O O Dy Dy Zr Dy O", "tags": "100000100111101010100010000011111100110000011010001111111110111101101000122212212212222111111221112121211212122211211122211221112212212111221221111111111111111111111", "positions_angstrom": [[4.518, 6.438, 11.69], [4.351, 6.326, 8.702], [2.448, 8.462, 7.854], [2.838, 4.144, 6.014], [7.627, 9.33, 5.156], [5.653, 1.527, 7.603], [5.185, 0.736, 8.962], [7.677, 0.293, 5.85], [6.146, 0.677, 6.284], [0.056, 4.115, 13.009], [8.71, 7.443, 12.097], [3.88, 6.363, 10.214], [3.64, 7.56, 12.449], [7.079, 5.138, 5.956], [7.691, 9.737, 11.273], [1.261, 4.443, 6.263], [2.126, 3.854, 10.095], [0.442, 7.311, 6.204], [3.985, 9.6, 10.716], [1.574, 8.473, 6.47], [0.241, 3.421, 5.462], [9.214, 2.897, 5.778], [7.907, 5.114, 12.55], [8.537, 1.519, 5.119], [8.112, 7.9, 5.786], [5.745, 7.101, 8.544], [7.882, 7.853, 7.407], [10.353, 6.924, 7.655], [10.032, 3.827, 10.273], [10.293, 9.603, 11.941], [0.172, 7.446, 9.167], [9.015, 8.882, 11.271], [7.594, 6.328, 11.532], [0.616, 6.096, 9.952], [7.291, 6.694, 8.396], [4.309, 4.074, 6.692], [5.027, 9.715, 12.984], [5.471, 9.538, 14.536], [3.362, 9.729, 8.202], [4.557, 2.524, 7.004], [8.149, 4.062, 5.394], [8.451, 0.153, 7.268], [8.473, 1.536, 8.136], [9.502, 8.323, 9.815], [3.783, 0.082, 9.479], [7.405, 5.312, 7.548], [1.451, 8.424, 9.12], [3.285, 7.091, 7.768], [7.002, 2.208, 8.206], [9.685, 7.836, 5.352], [3.696, 9.17, 12.258], [10.061, 3.173, 11.777], [7.835, 6.28, 9.892], [4.367, 4.97, 12.294], [8.673, 2.456, 12.265], [0.741, 9.699, 13.25], [2.311, 2.446, 10.844], [8.936, 1.271, 9.617], [0.426, 8.401, 14.151], [4.376, 4.826, 8.126], [4.861, 3.435, 12.229], [6.074, 6.867, 11.691], [0.912, 2.133, 11.65], [0.775, 4.55, 9.485], [0.984, 4.418, 7.883], [2.745, 1.268, 9.849], [2.302, 9.816, 12.742], [9.368, 2.627, 7.376], [6.611, 8.434, 14.857], [7.318, 6.586, 5.221], [1.026, 5.926, 5.626], [5.529, 4.662, 5.766], [9.091, -0.167, 18.734], [3.945, 6.108, 21.908], [6.432, 0.862, 23.667], [3.945, 9.608, 21.909], [3.616, 2.948, 18.892], [6.475, 6.109, 21.71], [1.228, 6.104, 21.731], [2.041, 4.11, 19.256], [6.432, 4.36, 23.664], [3.633, 0.854, 23.728], [6.937, 6.525, 17.425], [8.872, 7.856, 23.73], [1.187, 4.355, 23.687], [6.432, 7.865, 23.66], [9.202, 2.601, 21.916], [9.88, 1.638, 17.852], [5.593, 9.729, 19.214], [7.013, 1.16, 16.504], [5.362, 7.927, 20.043], [9.253, 6.403, 18.736], [6.605, 3.139, 15.968], [6.474, 9.615, 21.706], [2.484, 6.105, 23.31], [7.648, 8.832, 18.894], [0.62, 5.983, 19.423], [8.607, 5.192, 17.262], [10.32, 0.853, 22.21], [6.665, 2.706, 19.691], [7.725, 9.606, 23.295], [1.646, 6.463, 17.74], [1.229, 9.606, 21.73], [7.62, 4.156, 18.743], [9.137, 7.259, 16.05], [2.484, 2.604, 23.31], [2.971, 4.155, 14.81], [10.317, 4.353, 22.213], [0.47, 7.829, 20.178], [7.725, 6.106, 23.297], [2.484, 9.606, 23.311], [9.201, 9.604, 21.914], [5.156, 1.099, 20.048], [10.176, 4.276, 20.198], [6.477, 2.604, 21.708], [10.396, 1.057, 15.986], [2.181, 1.518, 18.892], [6.044, 0.524, 14.915], [7.725, 2.602, 23.296], [3.632, 7.855, 23.727], [5.063, 4.358, 22.191], [4.506, 3.108, 15.625], [1.698, 4.688, 16.501], [1.229, 2.6, 21.728], [3.948, 2.607, 21.912], [7.489, 8.292, 16.631], [0.486, 2.693, 19.244], [3.406, 1.554, 15.122], [5.062, 7.859, 22.189], [5.064, 0.858, 22.19], [1.585, 10.264, 16.386], [1.188, 7.857, 23.688], [8.871, 4.352, 23.728], [0.934, 5.967, 15.25], [10.318, 7.856, 22.212], [3.603, 4.054, 17.218], [4.808, 1.804, 17.368], [10.341, 0.774, 20.105], [1.188, 0.857, 23.687], [8.874, 0.852, 23.729], [5.095, 3.932, 19.912], [9.202, 6.105, 21.918], [3.631, 4.357, 23.725], [7.364, 1.125, 18.649], [5.584, 3.21, 13.685], [10.461, 4.334, 17.649], [0.478, 0.614, 14.028], [8.608, 1.849, 15.176], [1.66, 9.717, 19.563], [3.553, 0.078, 16.625], [5.968, 9.823, 17.215], [0.896, 2.747, 15.842], [1.804, 2.576, 13.867], [8.591, 10.194, 16.626], [4.092, 9.192, 15.334], [3.383, 2.605, 12.095], [8.605, 4.797, 15.197], [7.188, 6.694, 19.613], [3.651, 9.667, 18.534], [10.57, 9.264, 18.118], [0.746, 7.992, 16.351], [7.292, 1.295, 10.9], [7.743, 3.39, 14.142], [9.779, 6.216, 13.915], [5.788, 2.893, 11.082]]}, "notes_on_the_results": {"known_limit": "Where our DFT code holds a lanthanide's 4f shell in the core, it uses pslibrary's PAW files with an added f projector. That projector was set by agreement with VASP, so a repeat in VASP isn't wholly independent. "}, "run_times": ["melt and quench of 2 cells with the learned potential PET-MAD, 64 runs (165 atoms): 3,005 to 5,240 s each on 4 vCPUs (AMD EPYC).", "r²SCAN relaxation in our DFT code, 128 runs (165 atoms): 149 to 958 s each on 16 vCPUs (AMD EPYC, Intel Xeon).", "HSE06 single point in our DFT code, 4 runs (165 atoms): 611 to 1,019 s each on 16 vCPUs (AMD EPYC, Intel Xeon)."]}